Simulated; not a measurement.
{"material": "Os on In₂AsP(001)", "family": "semiconductors under one contact", "design": {"semiconductor": "In2AsP", "face": "(001)", "contact": "Os"}, "name": "Os on In₂AsP(001)", "semiconductor": "In2AsP", "semiconductor_face": "(001)", "contact": "Os", "contact_structure": "hcp", "contact_space_group": "P6_3/mmc", "spin": "none, so any magnetic order is left out", "terminating_element": null, "segregated_element": null, "method": "Periodic cells of alternating semiconductor and contact, each with two interfaces and its own orientation of the contact, which takes the strain. The learned potential PET-MAD chose each cell's endings and arrangement. Our DFT code then relaxed all but the semiconductor's middle in r²SCAN (PAW, 480 eV). A barrier joins r²SCAN's Fermi level to the bulk's HSE06 band edges through the electrostatic potential in that middle, with spin–orbit coupling in the valence edge. It and the interface energy are means of the cell's two interfaces. The interface energy is against the bulk semiconductor and the strained contact, whose strain energy is the learned potential's, at the chemical potentials given, which are in the middle of any range that is left free, and against the pure element for any added atoms. That with no reservoir has each cell at the potentials that favour it least, of those that the two crystals allow with the difference between the two mixed elements held as given. A relaxation has settled once its forces are under 0.12 eV/Å and the next step promises under 0.03 eV, or once they are under 0.35 eV/Å and two steps have gained under 0.03 eV.", "check_against_measurements": {"summary": "The calculated electron barriers were compared with 84 published values, for cleanly laid metals and a few silicides on 16 semiconductors, and their difference between two semiconductors under one contact was 0.42 eV off (root mean square), or 0.38 eV without two partly finished cases. Diamond, SiC, GaN and ZnO were then set aside, as their barriers had been 0.6 to 1.2 eV off in separate checks of changing the contact, and on the other eleven it was 0.30 eV off, against 0.58 eV for predicting none, with barriers that were 0.16 eV too low on average, and nearly 0.4 eV on ZnS, ZnTe and CdTe. The difference between two contacts on one III–V crystal was worse than predicting none, and so was that between two nitrides or other such compounds on Si or Ge. On Ge, counting a later comparison, six of the seven contacts that were calculated under 0.35 eV measure 0.49 to 0.60. The ordered alloys, InAs, GaSb, AlSb, AlP, BP, BAs, BeTe, CdSe, the polar faces of CdS, compound contacts on any of these but Si and Ge, hole barriers, interface energies and the effect of changing the face are unchecked.", "properties": {"electron barrier": {"bar": "missed, with an error in a change of 0.42 eV, against a bar of 0.40 and 1.50 for predicting no change, once two partly finished cases are counted", "least_change_taken_as_resolved": "0.45 eV"}}, "failed": {"a barrier's change between two contacts on one III–V crystal": "an error in a change of 0.22 eV, against a bar of 0.40 and 0.17 for predicting no change", "a barrier's change between two nitrides or other such compounds on Si or Ge": "an error in a change of 0.36 eV, against a bar of 0.40 and 0.26 for predicting no change"}}, "notes": ["with one cell, the barrier is that of the arrangement found, and another search could give a different one", "arsenic's chemical potential is against its layers as r²SCAN relaxed them, which lie much further apart than in grey arsenic", "every interface is clean and at 0 K; the search lets the outer 3 to 4 Å of each crystal mix, which for a reactive metal can take up most or all of the contact, as that may be only 11 Å thick", "the search is short and can miss the lowest arrangement, and the barriers have no image lowering or band bending", "the k-mesh is shifted to leave out the zone's centre, so states at a band's very edge aren't sampled; a negative barrier means that the Fermi level lies in the band, and its size is rough", "VASP supplied the band edges' small steps from the k-mesh to the true extrema, and the spin–orbit shift", "the two mixed elements' chemical potentials differ as the energies of formation of InAs and InP do, or as nearly as the contact allows", "In₂AsP is an ordered crystal, which stands for the alloy with equal parts"], "caution": "Some of these results are doubtful; see the notes after them.", "electron_barrier_eV": -0.02, "hole_barrier_eV": 0.77, "hse06_band_gap_eV": 0.75, "interface_energy_J_per_m2": 1.51, "interface_energy_with_no_reservoir_J_per_m2": 1.76, "values_are": "means over the cells", "cells_without_a_result": 0, "barrier_standard_error_eV": 0.23, "barrier_standard_error_is": "from the difference between a cell's two interfaces", "chemical_potentials_against_the_elements_eV": {"In": -0.37, "As": -0.39, "P": -0.37, "Os": 0.0}, "cells": [{"contact_face": "(10-10)", "contact_strains_percent": [3.4, -1.6], "area_angstrom2": 72.2, "formula": "As20In36Os72P22", "electron_barrier_eV": -0.02, "hole_barrier_eV": 0.77, "interface_energy_J_per_m2": 1.51, "rough_electron_barriers_at_the_semiconductors_upper_and_lower_faces_from_the_field_in_its_middle_eV": [0.21, -0.25], "k_mesh": [4, 4, 1], "largest_force_eV_per_angstrom": 0.097, "relaxation_settled": true, "thickest_mixed_layer_angstrom": 0.0, "contact_atoms": 72, "contact_atoms_over_3.6_angstrom_from_the_semiconductors": 48, "structure_from_the_learned_potential": {"lattice_angstrom": [[8.495, 0.0, 0.0], [0.0, 8.496, 0.0], [-2.072, 2.459, 42.097]], "species": ["Os", "Os", "Os", "Os", "Os", "Os", "Os", "Os", "Os", "Os", "Os", "Os", "Os", "Os", "Os", "Os", "Os", "Os", "Os", "Os", "Os", "Os", "Os", "Os", "P", "P", "P", "P", "P", "As", "In", "In", "In", "In", "As", "As", "As", "As", "In", "In", "In", "In", "P", "P", "P", "P", "In", "In", "In", "In", "As", "As", "As", "As", "In", "In", "In", "In", "P", "P", "P", "P", "In", "In", "In", "In", "As", "As", "As", "As", "In", "In", "In", "In", "P", "P", "P", "P", "In", "In", "In", "In", "As", "As", "As", "As", "In", "In", "In", "In", "P", "P", "P", "P", "In", "In", "In", "In", "As", "P", "As", "As", "Os", "Os", "Os", "Os", "Os", "Os", "Os", "Os", "Os", "Os", "Os", "Os", "Os", "Os", "Os", "Os", "Os", "Os", "Os", "Os", "Os", "Os", "Os", "Os", "Os", "Os", "Os", "Os", "Os", "Os", "Os", "Os", "Os", "Os", "Os", "Os", "Os", "Os", "Os", "Os", "Os", "Os", "Os", "Os", "Os", "Os", "Os", "Os"], "cartesian_positions_angstrom": [[4.213, 6.371, -18.029], [4.212, 2.123, -18.026], [1.381, 6.371, -18.024], [7.044, 6.371, -18.023], [1.386, 2.123, -18.012], [7.039, 2.123, -18.01], [2.8, 8.491, -17.22], [2.8, 4.251, -17.221], [5.624, 8.491, -17.219], [5.624, 4.251, -17.219], [8.459, 8.494, -17.199], [8.459, 4.249, -17.199], [2.801, 2.123, -15.694], [5.625, 2.123, -15.688], [2.79, 6.37, -15.677], [5.636, 6.37, -15.676], [8.46, 2.123, -15.657], [8.461, 6.371, -15.649], [7.044, 4.24, -14.873], [7.045, 0.004, -14.872], [1.382, 0.006, -14.867], [1.382, 4.239, -14.867], [4.214, 4.252, -14.856], [4.214, 8.488, -14.856], [4.215, 6.374, -13.75], [7.03, 6.372, -13.708], [1.398, 6.373, -13.707], [6.989, 2.124, -13.695], [1.449, 2.124, -13.689], [4.197, 2.126, -13.517], [8.497, 0.03, -12.269], [8.498, 4.253, -12.269], [4.241, 8.331, -11.919], [4.244, 4.428, -11.921], [6.441, 4.26, -10.517], [6.44, 8.486, -10.517], [2.054, 4.264, -10.508], [2.051, 8.488, -10.506], [6.382, 6.374, -8.933], [6.367, 2.126, -8.951], [2.112, 6.376, -8.929], [2.127, 2.13, -8.948], [8.495, 6.372, -7.501], [8.495, 2.124, -7.501], [4.247, 6.372, -7.501], [4.247, 2.124, -7.501], [0.0, 0.0, -6.048], [8.495, 4.248, -6.048], [4.247, 0.0, -6.048], [4.247, 4.248, -6.048], [6.371, 8.496, -4.501], [6.371, 4.248, -4.501], [2.124, 8.496, -4.501], [2.124, 4.248, -4.501], [6.371, 6.372, -2.952], [6.371, 2.124, -2.952], [2.124, 6.372, -2.952], [2.124, 2.124, -2.952], [8.495, 6.372, -1.5], [8.495, 2.124, -1.5], [4.247, 6.372, -1.5], [4.247, 2.124, -1.5], [0.0, 0.0, -0.047], [8.495, 4.248, -0.047], [4.247, 0.0, -0.047], [4.247, 4.248, -0.047], [6.371, 8.496, 1.5], [6.371, 4.248, 1.5], [2.124, 8.496, 1.5], [2.124, 4.248, 1.5], [6.371, 6.372, 3.048], [6.371, 2.124, 3.048], [2.124, 6.372, 3.048], [2.124, 2.124, 3.048], [8.495, 6.372, 4.501], [8.495, 2.124, 4.501], [4.247, 6.372, 4.501], [4.247, 2.124, 4.501], [0.0, 0.0, 5.954], [8.495, 4.248, 5.954], [4.247, 0.0, 5.954], [4.247, 4.248, 5.954], [6.371, 8.496, 7.501], [6.371, 4.248, 7.501], [2.124, 8.496, 7.501], [2.124, 4.248, 7.501], [6.365, 6.369, 9.053], [6.366, 2.12, 9.063], [2.122, 6.376, 9.038], [2.122, 2.13, 9.038], [0.015, 6.312, 10.496], [0.026, 2.062, 10.504], [4.226, 6.334, 10.506], [4.215, 2.085, 10.513], [8.451, 4.174, 12.047], [8.45, 8.39, 12.054], [4.288, 4.202, 12.058], [4.284, 8.421, 12.063], [6.382, 1.76, 13.167], [6.383, 5.918, 13.287], [2.121, 6.665, 13.318], [2.121, 2.416, 13.319], [7.787, 4.585, 14.651], [4.989, 4.582, 14.656], [7.798, 0.336, 14.659], [4.978, 0.333, 14.664], [2.145, 4.561, 14.67], [2.144, 0.314, 14.672], [3.577, 6.696, 15.439], [0.701, 6.697, 15.44], [3.575, 2.448, 15.441], [0.702, 2.448, 15.442], [6.388, 6.717, 15.479], [6.388, 2.471, 15.499], [0.724, 0.331, 16.987], [3.554, 0.331, 16.986], [3.554, 4.58, 16.988], [0.724, 4.58, 16.989], [6.387, 0.339, 17.018], [6.388, 4.588, 17.024], [2.139, 6.706, 17.748], [2.139, 2.457, 17.748], [4.966, 6.707, 17.79], [4.967, 2.459, 17.792], [7.806, 6.707, 17.792], [7.805, 2.46, 17.794], [7.808, 4.583, 19.372], [7.808, 0.335, 19.372], [4.966, 4.583, 19.371], [4.966, 0.335, 19.37], [2.14, 4.581, 19.358], [2.14, 0.333, 19.358], [6.386, 6.707, 20.147], [6.386, 2.458, 20.148], [3.55, 6.706, 20.144], [3.55, 2.458, 20.146], [0.729, 6.706, 20.144], [0.729, 2.458, 20.145], [6.387, 4.582, 21.729], [6.387, 0.334, 21.73], [3.555, 4.582, 21.725], [3.556, 0.334, 21.726], [0.726, 4.582, 21.725], [0.725, 0.334, 21.726], [4.972, 6.704, 22.506], [4.972, 2.46, 22.506], [2.14, 6.705, 22.502], [2.14, 2.459, 22.502], [7.802, 6.704, 22.505], [7.802, 2.46, 22.505]]}, "structure_relaxed_in_r2scan": {"lattice_angstrom": [[8.495, 0.0, 0.0], [0.0, 8.496, 0.0], [-2.077, 2.465, 42.094]], "species": ["Os", "Os", "Os", "Os", "Os", "Os", "Os", "Os", "Os", "Os", "Os", "Os", "Os", "Os", "Os", "Os", "Os", "Os", "Os", "Os", "Os", "Os", "Os", "Os", "P", "P", "P", "P", "P", "As", "In", "In", "In", "In", "As", "As", "As", "As", "In", "In", "In", "In", "P", "P", "P", "P", "In", "In", "In", "In", "As", "As", "As", "As", "In", "In", "In", "In", "P", "P", "P", "P", "In", "In", "In", "In", "As", "As", "As", "As", "In", "In", "In", "In", "P", "P", "P", "P", "In", "In", "In", "In", "As", "As", "As", "As", "In", "In", "In", "In", "P", "P", "P", "P", "In", "In", "In", "In", "As", "P", "As", "As", "Os", "Os", "Os", "Os", "Os", "Os", "Os", "Os", "Os", "Os", "Os", "Os", "Os", "Os", "Os", "Os", "Os", "Os", "Os", "Os", "Os", "Os", "Os", "Os", "Os", "Os", "Os", "Os", "Os", "Os", "Os", "Os", "Os", "Os", "Os", "Os", "Os", "Os", "Os", "Os", "Os", "Os", "Os", "Os", "Os", "Os", "Os", "Os"], "cartesian_positions_angstrom": [[4.217, 6.372, -18.031], [4.217, 2.125, -18.025], [1.38, 6.372, -18.02], [7.052, 6.372, -18.019], [1.385, 2.124, -18.012], [7.047, 2.125, -18.013], [2.799, 8.495, -17.209], [2.799, 4.25, -17.209], [5.635, 8.495, -17.207], [5.635, 4.25, -17.207], [8.464, 8.496, -17.18], [8.464, 4.249, -17.181], [2.806, 2.125, -15.663], [5.628, 2.125, -15.665], [2.795, 6.373, -15.666], [5.638, 6.373, -15.664], [8.465, 2.125, -15.637], [8.464, 6.373, -15.632], [7.048, 4.247, -14.848], [7.048, 0.003, -14.848], [1.386, 0.003, -14.849], [1.386, 4.248, -14.849], [4.217, 4.259, -14.836], [4.216, 8.487, -14.836], [4.215, 6.373, -13.755], [7.01, 6.372, -13.714], [1.426, 6.372, -13.714], [7.004, 2.124, -13.713], [1.421, 2.124, -13.715], [4.223, 2.126, -13.537], [8.482, -0.013, -12.295], [8.483, 4.236, -12.295], [4.238, 8.34, -11.961], [4.24, 4.408, -11.961], [6.439, 4.258, -10.531], [6.438, 8.485, -10.531], [2.042, 4.259, -10.532], [2.041, 8.486, -10.532], [6.381, 6.372, -8.949], [6.366, 2.124, -8.965], [2.112, 6.372, -8.951], [2.128, 2.125, -8.967], [8.495, 6.372, -7.501], [8.495, 2.124, -7.501], [4.247, 6.372, -7.501], [4.247, 2.124, -7.501], [0.0, 0.0, -6.048], [8.495, 4.248, -6.048], [4.247, 0.0, -6.048], [4.247, 4.248, -6.048], [6.371, 8.496, -4.501], [6.371, 4.248, -4.501], [2.124, 8.496, -4.501], [2.124, 4.248, -4.501], [6.371, 6.372, -2.952], [6.371, 2.124, -2.952], [2.124, 6.372, -2.952], [2.124, 2.124, -2.952], [8.495, 6.372, -1.5], [8.495, 2.124, -1.5], [4.247, 6.372, -1.5], [4.247, 2.124, -1.5], [0.0, 0.0, -0.047], [8.495, 4.248, -0.047], [4.247, 0.0, -0.047], [4.247, 4.248, -0.047], [6.371, 8.496, 1.5], [6.371, 4.248, 1.5], [2.124, 8.496, 1.5], [2.124, 4.248, 1.5], [6.371, 6.372, 3.048], [6.371, 2.124, 3.048], [2.124, 6.372, 3.048], [2.124, 2.124, 3.048], [8.495, 6.372, 4.501], [8.495, 2.124, 4.501], [4.247, 6.372, 4.501], [4.247, 2.124, 4.501], [0.0, 0.0, 5.954], [8.495, 4.248, 5.954], [4.247, 0.0, 5.954], [4.247, 4.248, 5.954], [6.371, 8.496, 7.501], [6.371, 4.248, 7.501], [2.124, 8.496, 7.501], [2.124, 4.248, 7.501], [6.369, 6.366, 9.063], [6.369, 2.118, 9.074], [2.125, 6.375, 9.047], [2.125, 2.127, 9.05], [0.017, 6.305, 10.504], [0.025, 2.055, 10.513], [4.23, 6.314, 10.511], [4.222, 2.064, 10.52], [8.438, 4.172, 12.062], [8.431, 8.382, 12.074], [4.306, 4.183, 12.071], [4.31, 8.394, 12.082], [6.38, 1.797, 13.188], [6.382, 5.945, 13.304], [2.123, 6.684, 13.328], [2.123, 2.435, 13.327], [7.787, 4.594, 14.651], [4.984, 4.593, 14.656], [7.792, 0.349, 14.659], [4.978, 0.348, 14.664], [2.142, 4.583, 14.688], [2.142, 0.335, 14.692], [3.569, 6.704, 15.444], [0.707, 6.704, 15.444], [3.565, 2.455, 15.446], [0.711, 2.454, 15.446], [6.387, 6.733, 15.49], [6.388, 2.488, 15.514], [0.717, 0.335, 16.985], [3.562, 0.335, 16.986], [3.563, 4.586, 16.984], [0.716, 4.586, 16.984], [6.388, 0.352, 17.022], [6.387, 4.6, 17.028], [2.139, 6.712, 17.754], [2.139, 2.463, 17.753], [4.972, 6.714, 17.791], [4.97, 2.466, 17.795], [7.802, 6.714, 17.792], [7.805, 2.466, 17.796], [7.806, 4.59, 19.373], [7.805, 0.341, 19.372], [4.967, 4.59, 19.372], [4.968, 0.341, 19.372], [2.139, 4.588, 19.356], [2.139, 0.341, 19.356], [6.386, 6.714, 20.159], [6.386, 2.467, 20.158], [3.553, 6.714, 20.159], [3.553, 2.465, 20.161], [0.726, 6.714, 20.16], [0.726, 2.465, 20.162], [6.387, 4.591, 21.731], [6.387, 0.343, 21.728], [3.551, 4.589, 21.733], [3.552, 0.341, 21.732], [0.728, 4.589, 21.733], [0.727, 0.341, 21.733], [4.968, 6.712, 22.514], [4.968, 2.466, 22.515], [2.14, 6.713, 22.51], [2.139, 2.466, 22.511], [7.805, 6.712, 22.515], [7.805, 2.466, 22.515]]}}], "notes_on_the_results": {"notes": ["in cell 1 the two interfaces together are rich in the semiconductor's anions, as the search could choose among a face's endings and add atoms; a real contact with fewer to draw on could have another barrier", "at electron barriers under 0.10 eV the Fermi level is inside r²SCAN's own conduction band, whose electrons may hold the barrier up", "the search could add or remove atoms at the chemical potentials given, as if from a reservoir, and the interface energy includes what that gained; had the two crystals been their only source, with pure elements left over or the alloy's proportions shifted, the same cells would give 1.76 J/m², or less if those elements reacted in turn", "along (001) this ordered alloy is a stack of pure planes, and the search tried only three of each face's four endings, so which parent compound's layer meets the contact, and a surplus of up to a plane, may come from that limit or from only a slight preference"]}, "run_times": ["structure search with the learned potential PET-MAD, 4 runs (150 to 251 atoms): 708 to 1,160 s each on 16 vCPUs (AMD EPYC, Intel Xeon).", "r²SCAN relaxation in our DFT code (150 atoms): 172 s on 16 vCPUs (AMD EPYC).", "r²SCAN single point in our DFT code (150 atoms): 885 s on 60 vCPUs (Intel Xeon)."]}